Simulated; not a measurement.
{"formula": "Mn5(PO4)2(P2O7)2", "space_group": "P2_1/c", "property": "band gap", "method": {"name": "HSE06, without phonons or spin–orbit coupling", "program": "dft", "known_error": "In our tests HSE06 and r²SCAN disagreed on which magnets are half-metals, as on Co₂MnSi and Co₂FeSi, and we have no test of one spin's gap against measurement."}, "notes": ["HSE06 exaggerates a metal's splitting of the spins, and can make a half-metal of one that really has no such gap, or no moments.", "The calculation keeps the crystal's symmetry, so it could miss a gap that needs orbitals or charges to order, or atoms to pair.", "The remaining notes are on the crystal's structure and ground state.", "r²SCAN+U can choose the wrong magnetic order, or give one to a crystal that really has none."], "caution": "The crystal's structure or ground state is in some doubt; see the notes after the results.", "structure": {"cell": {"a": 12.286, "b": 7.04, "c": 10.539, "beta": 106.7}, "sites": [["Mn", "2a", 0, 0, 0], ["Mn", "4e", 0.1383, 0.204, 0.3034], ["Mn", "4e", 0.3292, 0.5054, 0.3006], ["P", "4e", 0.0924, 0.7553, 0.7784], ["P", "4e", 0.2575, 0.1369, 0.0854], ["P", "4e", 0.4169, 0.6688, 0.603], ["O", "4e", -0.0023, 0.181, 0.1476], ["O", "4e", -0.0029, 0.2235, 0.8606], ["O", "4e", 0.1546, 0.5791, 0.8367], ["O", "4e", 0.1705, 0.577, 0.2753], ["O", "4e", 0.1609, 0.5065, 0.5611], ["O", "4e", 0.2438, 0.2181, 0.6884], ["O", "4e", 0.2663, 0.2273, 0.9583], ["O", "4e", 0.3654, 0.6676, 0.1552], ["O", "4e", 0.3705, 0.0268, 0.1508], ["O", "4e", 0.3851, 0.663, 0.4522], ["O", "4e", 0.4555, 0.1541, 0.8321]], "relaxed_in": "r²SCAN+U (U = 1.7 eV on Mn)", "starting_structure": "a calculated one from the Materials Project"}, "values": {"band_gap_eV": 0.0, "gap_of_one_spin_eV": 5.32, "sizes_of_the_largest_moments_within_atomic_spheres_μB": {"Mn": 3.78}}, "ground_state": {"method": "r²SCAN+U", "program": "dft", "energy_above_hull_meV_per_atom": 43, "band_gap_eV": 0.0, "magnetic_order": "ferromagnetic", "kind_of_order_is_decided_in_this_method": false}, "notes_on_the_results": {"notes": ["The bands touch, cross or nearly do, so any gap is under 0.05 eV.", "The band edges aren't followed once the gap has closed, so how far the bands overlap or have crossed is unknown.", "It is a half-metal in HSE06: the minority spin has a gap of 5.32 eV, with the Fermi level about 2.3 eV above the gap's lower edge.", "In r²SCAN+U it is a half-metal too.", "The remaining notes are on the crystal's structure and ground state.", "The magnetic order is undecided, since the lowest states are too close to rank with confidence.", "The crystal comes out as a metal with its U, which suits insulators: a U favours moments, and an order of charges or orbitals that would open a gap can be missed."]}, "run_times": {"this_property": ["HSE06 single point with band energies, 2 runs (66 atoms, 9 k-points, bands at 11 k-points, spin-polarised): 2.2 to 2.6 min each on 32 vCPUs (Intel Xeon).", "PBEsol+U single point, 2 runs (66 atoms, 4 k-points, spin-polarised): 30 to 33 s each on 4 vCPUs (Intel Xeon).", "PBEsol+U search for the lowest filling of the orbitals (66 atoms, 4 k-points, spin-polarised, light settings): 3.5 min on 16 vCPUs (Intel Xeon).", "Together these used 3.5 vCPU-hours."]}}